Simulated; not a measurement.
{"formula": "K2SiN2", "space_group": "Ibam", "property": "band gap", "method": {"name": "HSE06, without phonons or spin–orbit coupling, but for the values that name the coupling", "program": "dft", "known_error": "In our tests on 150 semiconductors to which it gave 1 to 4 eV, HSE06 missed the measured gap by 0.3 eV on average, and was up to about 1 eV too narrow in ionic ones."}, "notes": ["Coordinates of k are in the reciprocal axes of the conventional cell."], "values": {"band_gap_eV": 3.22, "gap_type": "indirect", "valence_top_at": "zone-boundary point k = (0, 1, 0)", "conduction_bottom_at": "Γ", "least_direct_gap_eV": 3.52, "least_direct_gap_at": "Γ", "band_gap_with_spin_orbit_eV": 3.22}, "structure": {"cell": {"a": 6.285, "b": 10.744, "c": 4.877}, "sites": [["K", "8j", 0.1441, 0.3441, 0], ["Si", "4a", 0, 0, 0.25], ["N", "8j", 0.1483, 0.0834, 0]], "relaxed_in": "r²SCAN", "starting_structure": "a calculated one, made by putting other elements into a structure from the Materials Project or the Crystallography Open Database and relaxing it with the learned potential PET-OMat"}, "ground_state": {"method": "r²SCAN", "program": "dft", "energy_above_hull_meV_per_atom": 6, "band_gap_eV": 2.56, "magnetic_order": "none"}, "notes_on_the_results": {"notes": ["Spin–orbit coupling doesn't change the gap in r²SCAN on this structure, and so is taken not to change HSE06's."]}, "run_times": {"this_property": ["HSE06 single point with band energies (10 atoms, 75 k-points, bands at 2 k-points): 10 s on 16 vCPUs (AMD EPYC).", "r²SCAN+SOC single point with band energies (10 atoms, 72 k-points, with a search for the band edges over many further k-points): 9 s on 16 vCPUs (Intel Xeon).", "Together these used 5.1 vCPU-minutes.", "Of these, the runs added for a study of the band edges with spin–orbit coupling (methods run: r²SCAN+SOC) used 2.4 vCPU-minutes.", "A calculation may also rest on runs that weren't added for it."]}}